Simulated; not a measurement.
{"film": "amorphous In–Ga–Zn oxide (In:Ga:Zn = 3:1:2)", "defect": "an oxygen vacancy", "method": "Plane-wave PAW DFT in VASP 6.6.1, with the potentials In_d, Ga_d_GW, Zn, O and H, at 450 eV, in a periodic amorphous cell of about 72 metal atoms, made self-consistent at the one k-point (¼, ¼, ¼). Each run begins with a rough one in PBEsol, which in a charged cell gives a BRMIX warning, as it starts from neutral atoms. Every run is a single point at a structure that r²SCAN relaxed in our DFT code, in a cell that a learned potential had quenched. A defect's structure is a minimum from a search about one site. It needn't be the lowest there, nor its charge the stable one. The cell has one defect for about 100 O, and a uniform background cancels any charge. Its O are matched to the perfect film's by the least movement, which also names any vacant site, and a distance from the defect is from the nearest of that site and its H. r²SCAN and LAK are meta-GGAs, and HSE06 is a screened hybrid. A hyperfine coupling, as ESR or ENDOR sees it, is between the cell's one unpaired electron and a nucleus, with the atoms at rest, scalar relativity and no spin–orbit coupling. It has an isotropic (Fermi contact) part and a dipolar one, and its principal values include both. The core's polarisation is included for O, and left out for the metals. The nuclear g-factors are 5.586 for ¹H, −0.758 for ¹⁷O, 1.231 for ¹¹⁵In, 1.344 for ⁶⁹Ga and 0.350 for ⁶⁷Zn, from PySCF's table. An atom's spin is that within its own sphere, so the atoms' spins add up to less than one, and H's small sphere holds only about 37% of a neutral H atom's. The spread is the share of the atoms over which the spin lies, by the participation ratio of their spins' sizes. The pattern's standard deviation is that in field of all the ESR lines together, resolved splittings included, from the couplings of all the cell's In, Ga and H, taken as those isotopes, over all directions, at a g of 2 and in a much greater field. It isn't one line's width, and where one nucleus gives most of it, ESR may see separate lines. In, Ga and Zn count as bonded to O within 2.65, 2.35 and 2.5 Å, and to H within 2.45, 2.2 and 2.25, and H to O within 1.3.", "film's_making": "The film is modelled by 7 cubic, periodic and stoichiometric cells of 168 atoms, with no surface and no hydrogen of their own. A learned potential cooled each from a melt, at 10 K/ps from 1,900 to 700 K, at no pressure. 1 more of this film's cells was dropped for beginning to crystallise. r²SCAN relaxed the cells to zero pressure, though a cube keeps a shear stress of about 1 GPa, and aged them: it put a vacancy (neutral, and +2) or a proton at each O, or a hydride beside each metal atom, relaxed, undid that and relaxed again, and kept any form that was over 0.04 eV lower with no O–O or metal–metal bond. A wider search can still find lower ones. A sputtered or ALD film isn't made so, and its structure may differ.", "known_errors": "Such a form is almost never the stable one, and many sites have none. Of about 2,100, 99% lay over the mean of the two neighbouring charges in HSE06, and a neutral H atom by 1.7 to 3.2 eV. In eight small radicals in r²SCAN, each element's largest principal values were on average within 3% of those of PySCF with all electrons. In another, whose spin lies in a p orbital of O, r²SCAN's isotropic part there was 50% too large, and HSE06's 4%. At a Zn with spin in its d shell, the core's term that is left out can exceed the isotropic coupling. In six defects' cells in r²SCAN, four k-points moved the largest isotropic coupling by at most 3%, though in three the gap closed, so a larger cell, which wasn't tried, might not hold the electron so. LAK's and HSE06's values are at r²SCAN's structure, and would differ at their own. No second code has repeated a film.", "lab_check": "Against the largest principal values at ten nuclei, of interstitial Zn in ZnSe, H in CaF₂, muonium in MgO and the radicals ZnH, GaO and InO, HSE06's median miss was 5%, with eight within 30%, which passes our bars of 15% and three quarters. r²SCAN's was 5%, and LAK's 6%. But the only Ga and In among them, in GaO and InO, were 46 and 68% too small in HSE06, 30 and 44% in r²SCAN, and 10 and 12% in LAK. We found no measured coupling of a vacancy, or in a film.", "series": "Hyperfine couplings: oxygen vacancies in amorphous In–Ga–Zn oxide (In:Ga:Zn = 3:1:2)", "cell": {"name": "cell 5, site 86", "atoms_with_no_defect": "In36 Ga12 Zn24 O96", "side_Å": 13.01, "film's_density_g/cm³": 6.19}, "charge": "+1", "metals_about_the_vacant_site_in_the_perfect_film": "In4", "atoms_within_4_Å_of_the_defect_or_described_below,_by_their_numbers_in_this_cell,_xyz_in_Å": "the vacant site: 0.00 0.00 0.00; In 10: 0.73 -0.23 -1.74; In 32: 0.11 -1.45 1.68; O 122: -1.19 0.20 1.88; In 2: -1.88 1.27 0.25; In 21: 1.93 1.31 0.68; O 151: 0.08 2.44 1.03; O 119: 1.70 -0.07 2.25; O 94: 1.85 1.64 -1.41; O 97: 1.49 -2.60 0.19; O 105: -1.12 -2.77 0.62; O 166: -0.03 -2.08 -2.27; O 110: -1.88 1.69 -1.82; Ga 38: -0.16 -3.27 -0.88; In 29: -0.34 1.72 3.17; O 138: 0.26 0.30 -3.65; O 107: 2.69 -1.01 -2.32; O 83: 3.78 -0.01 0.02; O 153: -3.90 0.40 0.38", "about_this_form": ["In r²SCAN this form's highest filled level lies over the conduction edge or within 0.6 eV of it, so in a larger cell the band may take its electrons."], "electrons": "one more than O²⁻, OH⁻, H⁻ and H₂ need", "energy_over_the_mean_of_the_two_neighbouring_charges'_forms_in_HSE06_in_dft,_which_is_positive_if_this_form_is_never_the_stable_one_eV": -0.0, "spin's_spread": {"r²SCAN": 0.054, "LAK": 0.048, "HSE06": 0.045}, "atom_with_the_most_spin_in_its_sphere": {"r²SCAN": "In 10", "LAK": "In 10", "HSE06": "In 10"}, "nuclei,_which_are_any_H_and_the_atoms_with_the_most_spin_or_contact_density": [{"nucleus": "¹¹⁵In of atom 10", "neighbours": "O at 2.04, 2.08, 2.19 and 2.20 Å; nearest metal Zn at 3.01 Å", "from_the_defect_Å": 1.9, "in_the_perfect_film": "O at 2.02, 2.08, 2.08, 2.14 and 2.21 Å; nearest metal Zn at 2.97 Å", "moved_from_there_Å": 0.2, "spin_in_s,_p_and_d": {"r²SCAN": "0.086 0.070 0.008", "LAK": "0.093 0.079 0.006", "HSE06": "0.102 0.070 0.010"}, "isotropic_coupling_MHz": {"r²SCAN": 2641, "LAK": 2724, "HSE06": 2848}, "principal_values_MHz": {"r²SCAN": [2568, 2570, 2786], "LAK": [2641, 2647, 2884], "HSE06": [2767, 2773, 3004]}}, {"nucleus": "¹⁷O of atom 94", "neighbours_(and_how_many_O_each_metal_has)": "Zn at 1.98 Å (4 O), Zn at 1.99 Å (4 O), In at 2.12 Å (5 O), In at 2.20 Å (4 O)", "from_the_defect_Å": 2.84, "in_the_perfect_film": "Zn at 1.97 Å (4 O), Zn at 1.99 Å (4 O), In at 2.14 Å (6 O), In at 2.21 Å (5 O)", "moved_from_there_Å": 0.04, "spin_in_s,_p_and_d": {"r²SCAN": "0.010 0.084 0.000", "LAK": "0.010 0.088 0.000", "HSE06": "0.011 0.086 0.000"}, "isotropic_coupling_MHz": {"r²SCAN": -91, "LAK": -92, "HSE06": -98}, "principal_values_MHz": {"r²SCAN": [-74, -74, -124], "LAK": [-76, -77, -124], "HSE06": [-80, -81, -133]}}, {"nucleus": "¹⁷O of atom 166", "neighbours_(and_how_many_O_each_metal_has)": "Ga at 1.83 Å (5 O), In at 2.08 Å (4 O), In at 2.18 Å (6 O)", "from_the_defect_Å": 3.08, "in_the_perfect_film": "Ga at 1.83 Å (4 O), In at 2.08 Å (5 O), In at 2.14 Å (6 O)", "moved_from_there_Å": 0.16, "spin_in_s,_p_and_d": {"r²SCAN": "0.004 0.064 0.000", "LAK": "0.005 0.068 0.000", "HSE06": "0.005 0.065 0.000"}, "isotropic_coupling_MHz": {"r²SCAN": -37.3, "LAK": -40.1, "HSE06": -37.8}, "principal_values_MHz": {"r²SCAN": [-24.6, -24.8, -62.6], "LAK": [-27.6, -27.9, -64.9], "HSE06": [-24.8, -25.1, -63.5]}}, {"nucleus": "¹¹⁵In of atom 21", "neighbours": "O at 2.07, 2.11, 2.12, 2.20 and 2.37 Å; nearest metal Zn at 3.02 Å", "from_the_defect_Å": 2.43, "in_the_perfect_film": "O at 2.11, 2.13, 2.14, 2.23, 2.28 and 2.35 Å; nearest metal Zn at 3.05 Å", "moved_from_there_Å": 0.18, "spin_in_s,_p_and_d": {"r²SCAN": "0.010 0.005 0.004", "LAK": "0.008 0.004 0.005", "HSE06": "0.012 0.006 0.004"}, "isotropic_coupling_MHz": {"r²SCAN": 314, "LAK": 237, "HSE06": 342}, "principal_values_MHz": {"r²SCAN": [303, 304, 335], "LAK": [224, 226, 260], "HSE06": [329, 331, 366]}}, {"nucleus": "¹¹⁵In of atom 2", "neighbours": "O at 2.07, 2.10, 2.11, 2.21 and 2.41 Å; nearest metal Zn at 3.01 Å", "from_the_defect_Å": 2.28, "in_the_perfect_film": "O at 2.10, 2.13, 2.20, 2.24, 2.30 and 2.31 Å; nearest metal Ga at 3.06 Å", "moved_from_there_Å": 0.15, "spin_in_s,_p_and_d": {"r²SCAN": "0.004 0.002 0.003", "LAK": "0.002 0.000 0.004", "HSE06": "0.005 0.002 0.003"}, "isotropic_coupling_MHz": {"r²SCAN": 127, "LAK": 63, "HSE06": 122}, "principal_values_MHz": {"r²SCAN": [121, 122, 137], "LAK": [58, 58, 74], "HSE06": [116, 117, 134]}}, {"nucleus": "¹¹⁵In of atom 32", "neighbours": "O at 2.08, 2.09, 2.12, 2.19 and 2.33 Å; nearest metal Ga at 3.15 Å", "from_the_defect_Å": 2.22, "in_the_perfect_film": "O at 2.07, 2.09, 2.16, 2.22 and 2.23 Å; nearest metal Ga at 3.32 Å", "moved_from_there_Å": 0.35, "spin_in_s,_p_and_d": {"r²SCAN": "0.003 0.001 0.002", "LAK": "0.002 -0.001 0.002", "HSE06": "0.004 0.001 0.002"}, "isotropic_coupling_MHz": {"r²SCAN": 108, "LAK": 62, "HSE06": 113}, "principal_values_MHz": {"r²SCAN": [102, 105, 116], "LAK": [55, 59, 71], "HSE06": [106, 109, 124]}}], "ESR_pattern's_standard_deviation_mT": {"whole": {"r²SCAN": 273.9, "LAK": 281.1, "HSE06": 295.2}, "without_the_nucleus_that_adds_most": {"r²SCAN": 38.4, "LAK": 27.3, "HSE06": 40.5}}, "run_times": ["r²SCAN single point with spin, and hyperfine couplings, in VASP (167 atoms): 2,177 s on 16 vCPUs (AMD EPYC).", "LAK single point with spin, and hyperfine couplings, in VASP (167 atoms): 2,197 s on 16 vCPUs (AMD EPYC).", "HSE06 single point with spin, and hyperfine couplings, in VASP (167 atoms): 3,958 s on 32 vCPUs (AMD EPYC)."]}